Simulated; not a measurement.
{"material": "Sc₂Sb on SiGe(001)", "family": "metallic compounds on silicon and germanium", "design": {"semiconductor": "SiGe", "face": "(001)", "contact": "Sc2Sb"}, "name": "Sc₂Sb on SiGe(001)", "semiconductor": "SiGe", "semiconductor_face": "(001)", "contact": "Sc2Sb", "contact_structure": "relaxed from COD 8100587", "contact_space_group": "P4/nmm", "spin": "none, so any magnetic order is left out", "terminating_element": null, "segregated_element": null, "method": "Periodic cells of alternating semiconductor and contact, each with two interfaces and its own orientation of the contact, which takes the strain. The learned potential PET-MAD chose each cell's endings and arrangement. Our DFT code then relaxed all but the semiconductor's middle in r²SCAN (PAW, 480 eV). A barrier joins r²SCAN's Fermi level to the bulk's HSE06 band edges through the electrostatic potential in that middle, with spin–orbit coupling in the valence edge. It and the interface energy are means of the cell's two interfaces. The interface energy is against the bulk semiconductor and the strained contact, whose strain energy is the learned potential's, at the chemical potentials given, and against the pure element for any added atoms. A relaxation has settled once its forces are under 0.12 eV/Å and the next step promises under 0.03 eV, or once they are under 0.35 eV/Å and two steps have gained under 0.03 eV.", "check_against_measurements": {"summary": "This method failed its comparison with measurements on such contacts. Against published barriers of 12 compound contacts on Si and Ge, half of them sputtered nitrides and most with one reading, it was 0.30 eV off (root mean square). The difference between two contacts was 0.36 eV off, which is worse than the 0.26 eV of predicting none, and had the right sign in only 7 of 18 pairs that differ by 0.2 eV or more. Three of the nitrides, including the worst miss, had an amorphous layer at the interface, which the calculation lacks, but it fails without them too. SiGe and interface energies are unchecked. So these values are this method's, and aren't known to be a real contact's.", "properties": {}}, "notes": ["every interface is clean and at 0 K; the search lets the outer 3 to 4 Å of each crystal mix, which for a reactive metal can take up most or all of the contact, as that may be only 11 Å thick", "the search is short and can miss the lowest arrangement, and the barriers have no image lowering or band bending", "the k-mesh is shifted to leave out the zone's centre, so states at a band's very edge aren't sampled; a negative barrier means that the Fermi level lies in the band, and its size is rough", "VASP supplied the band edges' small steps from the k-mesh to the true extrema, and the spin–orbit shift", "SiGe is an ordered crystal, which stands for the alloy with equal parts"], "caution": "Some of these results are doubtful; see the notes after them.", "electron_barrier_eV": 0.38, "hole_barrier_eV": 0.65, "hse06_band_gap_eV": 1.03, "interface_energy_J_per_m2": 0.04, "values_are": "means over the cells", "cells_without_a_result": 0, "barrier_standard_error_eV": 0.17, "barrier_standard_error_is": "from these cells' scatter", "chemical_potentials_against_the_elements_eV": {"Si": 0.01, "Ge": 0.01, "Sc": -0.68, "Sb": -1.38}, "cells": [{"contact_face": "(001)", "contact_strains_percent": [3.9, 3.9], "area_angstrom2": 76.9, "formula": "Ge49Sb16Sc42Si45", "electron_barrier_eV": 0.56, "hole_barrier_eV": 0.48, "interface_energy_J_per_m2": -0.05, "rough_electron_barriers_at_the_semiconductors_upper_and_lower_faces_from_the_field_in_its_middle_eV": [0.42, 0.69], "k_mesh": [4, 4, 1], "largest_force_eV_per_angstrom": 0.085, "relaxation_settled": true, "thickest_mixed_layer_angstrom": 4.2, "contact_atoms": 58, "contact_atoms_over_3.6_angstrom_from_the_semiconductors": 31, "structure_from_the_learned_potential": {"lattice_angstrom": [[3.921, 7.841, 0.0], [-7.841, 3.921, 0.0], [0.43, -1.217, 44.102]], "species": ["Sc", "Sc", "Sc", "Sc", "Sb", "Sb", "Sb", "Sb", "Sc", "Sc", "Sc", "Sc", "Ge", "Ge", "Sc", "Sc", "Ge", "Si", "Sc", "Si", "Ge", "Ge", "Sc", "Sc", "Si", "Si", "Si", "Sc", "Ge", "Ge", "Ge", "Ge", "Ge", "Si", "Si", "Si", "Si", "Si", "Ge", "Ge", "Ge", "Ge", "Ge", "Si", "Si", "Si", "Si", "Si", "Ge", "Ge", "Ge", "Ge", "Ge", "Si", "Si", "Si", "Si", "Si", "Ge", "Ge", "Ge", "Ge", "Ge", "Si", "Si", "Si", "Si", "Si", "Ge", "Ge", "Ge", "Ge", "Ge", "Si", "Si", "Si", "Si", "Si", "Ge", "Ge", "Ge", "Ge", "Ge", "Si", "Si", "Si", "Si", "Si", "Ge", "Ge", "Ge", "Ge", "Ge", "Si", "Si", "Si", "Si", "Si", "Ge", "Ge", "Ge", "Ge", "Ge", "Sc", "Si", "Si", "Ge", "Si", "Si", "Sc", "Si", "Sc", "Sc", "Ge", "Sc", "Ge", "Sc", "Ge", "Sc", "Sc", "Sb", "Sb", "Sb", "Sb", "Sc", "Sc", "Sc", "Sc", "Sc", "Sc", "Sc", "Sc", "Sb", "Sb", "Sb", "Sb", "Sc", "Sc", "Sc", "Sc", "Sc", "Sc", "Sc", "Sc", "Sb", "Sb", "Sb", "Sb", "Sc", "Sc", "Sc", "Sc"], "cartesian_positions_angstrom": [[-4.139, 5.012, -18.182], [-2.223, 8.863, -18.161], [-0.096, 2.954, -18.112], [2.062, 6.843, -18.085], [-3.171, 2.142, -17.841], [-1.003, 5.874, -17.816], [-6.955, 4.035, -17.739], [-5.093, 7.806, -17.664], [0.006, 7.94, -15.846], [-2.219, 4.124, -15.709], [-5.249, 3.069, -15.51], [0.778, 4.896, -15.434], [-2.666, 8.343, -15.394], [2.4, 6.938, -15.337], [-4.512, 6.4, -14.73], [-0.326, 1.393, -14.654], [-2.971, 2.032, -14.154], [-1.526, 6.353, -14.016], [-3.89, 9.774, -13.41], [-1.21, 8.989, -13.405], [-5.946, 4.342, -13.247], [1.565, 4.002, -13.072], [0.998, 7.393, -12.745], [-3.139, 4.164, -12.481], [-0.158, 0.237, -11.866], [-4.358, 7.671, -11.744], [-0.431, 3.907, -11.737], [-1.828, 7.76, -11.135], [-3.849, 2.057, -10.691], [-3.955, 9.893, -10.457], [0.035, 5.88, -10.437], [-3.976, 5.686, -10.379], [-0.056, 2.02, -10.299], [-1.858, 9.847, -9.154], [-2.082, 1.929, -9.051], [1.949, 5.883, -9.02], [-1.949, 5.884, -8.988], [-5.893, 5.884, -8.987], [-1.942, 7.898, -7.66], [-5.884, 3.908, -7.638], [-1.97, 3.884, -7.637], [1.944, 7.842, -7.626], [-5.862, 7.849, -7.618], [-0.001, 7.845, -6.241], [-3.923, 3.92, -6.244], [-3.9, 7.852, -6.249], [-0.009, -0.01, -6.249], [-0.002, 3.923, -6.248], [-3.921, 1.96, -4.852], [-3.921, 5.881, -4.852], [-3.921, 9.802, -4.852], [0.0, 1.96, -4.852], [0.0, 5.881, -4.852], [1.96, 5.881, -3.465], [-1.96, 1.96, -3.465], [-1.96, 5.881, -3.465], [-1.96, 9.802, -3.465], [-5.881, 5.881, -3.465], [1.96, 7.841, -2.079], [-1.96, 3.921, -2.079], [-1.96, 7.841, -2.079], [-5.881, 3.921, -2.079], [1.96, 3.921, -2.079], [-3.921, 7.841, -0.693], [0.0, 0.0, -0.693], [0.0, 3.921, -0.693], [0.0, 7.841, -0.693], [-3.921, 3.921, -0.693], [-3.921, 9.802, 0.693], [0.0, 1.96, 0.693], [0.0, 5.881, 0.693], [-3.921, 1.96, 0.693], [-3.921, 5.881, 0.693], [-1.96, 5.881, 2.079], [-1.96, 9.802, 2.079], [-5.881, 5.881, 2.079], [1.96, 5.881, 2.079], [-1.96, 1.96, 2.079], [-1.96, 7.841, 3.465], [-5.881, 3.921, 3.465], [1.96, 3.921, 3.465], [1.96, 7.841, 3.465], [-1.96, 3.921, 3.465], [0.0, 3.921, 4.852], [0.0, 7.841, 4.852], [-3.921, 3.921, 4.852], [-3.921, 7.841, 4.852], [0.0, 0.0, 4.852], [-0.027, 5.869, 6.266], [-3.974, 1.962, 6.257], [-3.944, 5.895, 6.234], [-3.894, 9.8, 6.287], [0.067, 1.952, 6.184], [-1.907, 1.893, 7.47], [-1.965, 9.884, 7.766], [-5.886, 5.856, 7.658], [1.946, 5.812, 7.658], [-2.014, 5.789, 7.645], [2.041, 7.864, 8.896], [-5.61, 4.044, 9.234], [-1.836, 3.695, 8.963], [-2.026, 7.784, 9.008], [1.769, 3.865, 9.116], [-3.283, 5.09, 10.693], [0.024, 8.1, 10.288], [-3.463, 2.478, 10.783], [0.093, 0.293, 10.554], [-0.396, 4.35, 10.855], [-3.982, 7.8, 10.511], [1.902, 6.027, 10.904], [-3.249, 9.871, 11.475], [1.624, 2.34, 11.728], [-0.964, 6.599, 12.503], [1.035, 8.571, 12.688], [-1.639, 3.163, 13.021], [-3.849, 5.473, 13.234], [-5.021, 2.616, 13.004], [0.894, 4.634, 13.112], [3.447, 7.59, 13.291], [-4.018, 8.22, 13.298], [0.193, 1.768, 15.296], [-1.737, 7.716, 15.27], [-3.565, 3.7, 15.409], [2.375, 5.716, 15.464], [1.146, 8.632, 15.615], [-0.553, 4.837, 15.691], [-4.742, 6.495, 15.785], [-2.626, 10.606, 15.905], [0.294, 1.776, 18.216], [-3.637, 3.748, 18.273], [2.251, 5.692, 18.301], [-1.664, 7.644, 18.204], [-4.613, 6.668, 18.728], [-0.684, 4.716, 18.669], [-2.652, 10.587, 18.778], [1.266, 8.634, 18.661], [-5.593, 4.721, 20.87], [-1.666, 2.752, 20.821], [-3.635, 8.625, 20.871], [0.293, 6.671, 20.837], [1.264, 3.733, 20.86], [-2.643, 5.689, 20.842], [3.217, 7.656, 20.857], [-0.68, 9.602, 20.848], [0.282, 1.774, 23.002], [-3.627, 3.734, 22.974], [2.255, 5.689, 23.019], [-1.669, 7.646, 22.989], [-4.604, 6.666, 23.505], [-0.686, 4.71, 23.421], [-2.658, 10.598, 23.473], [1.263, 8.637, 23.407]]}, "structure_relaxed_in_r2scan": {"lattice_angstrom": [[3.921, 7.841, 0.0], [-7.841, 3.921, 0.0], [0.428, -1.236, 44.096]], "species": ["Sc", "Sc", "Sc", "Sc", "Sb", "Sb", "Sb", "Sb", "Sc", "Sc", "Sc", "Sc", "Ge", "Ge", "Sc", "Sc", "Ge", "Si", "Sc", "Si", "Ge", "Ge", "Sc", "Sc", "Si", "Si", "Si", "Sc", "Ge", "Ge", "Ge", "Ge", "Ge", "Si", "Si", "Si", "Si", "Si", "Ge", "Ge", "Ge", "Ge", "Ge", "Si", "Si", "Si", "Si", "Si", "Ge", "Ge", "Ge", "Ge", "Ge", "Si", "Si", "Si", "Si", "Si", "Ge", "Ge", "Ge", "Ge", "Ge", "Si", "Si", "Si", "Si", "Si", "Ge", "Ge", "Ge", "Ge", "Ge", "Si", "Si", "Si", "Si", "Si", "Ge", "Ge", "Ge", "Ge", "Ge", "Si", "Si", "Si", "Si", "Si", "Ge", "Ge", "Ge", "Ge", "Ge", "Si", "Si", "Si", "Si", "Si", "Ge", "Ge", "Ge", "Ge", "Ge", "Sc", "Si", "Si", "Ge", "Si", "Si", "Sc", "Si", "Sc", "Sc", "Ge", "Sc", "Ge", "Sc", "Ge", "Sc", "Sc", "Sb", "Sb", "Sb", "Sb", "Sc", "Sc", "Sc", "Sc", "Sc", "Sc", "Sc", "Sc", "Sb", "Sb", "Sb", "Sb", "Sc", "Sc", "Sc", "Sc", "Sc", "Sc", "Sc", "Sc", "Sb", "Sb", "Sb", "Sb", "Sc", "Sc", "Sc", "Sc"], "cartesian_positions_angstrom": [[-4.138, 5.049, -18.176], [-2.27, 8.866, -18.138], [-0.114, 2.95, -18.113], [2.05, 6.858, -18.107], [-3.184, 2.16, -17.826], [-1.006, 5.888, -17.815], [-6.952, 4.04, -17.712], [-5.134, 7.819, -17.637], [0.016, 7.931, -15.852], [-2.223, 4.169, -15.692], [-5.203, 3.112, -15.515], [0.766, 4.896, -15.391], [-2.607, 8.36, -15.37], [2.429, 6.902, -15.344], [-4.491, 6.435, -14.713], [-0.292, 1.357, -14.765], [-2.929, 2.021, -14.177], [-1.499, 6.378, -13.978], [-3.846, 9.771, -13.378], [-1.149, 9.084, -13.402], [-5.97, 4.362, -13.266], [1.549, 3.999, -13.048], [1.0, 7.386, -12.701], [-3.218, 4.092, -12.444], [-0.15, 0.229, -11.864], [-4.38, 7.675, -11.73], [-0.472, 3.904, -11.724], [-1.834, 7.769, -11.179], [-3.823, 2.022, -10.626], [-3.941, 9.873, -10.458], [0.024, 5.874, -10.445], [-3.97, 5.692, -10.38], [-0.052, 2.014, -10.299], [-1.854, 9.826, -9.115], [-2.052, 1.912, -9.006], [1.948, 5.877, -9.025], [-1.95, 5.883, -8.984], [-5.888, 5.875, -8.986], [-1.952, 7.875, -7.642], [-5.894, 3.909, -7.634], [-1.974, 3.886, -7.63], [1.948, 7.824, -7.61], [-5.868, 7.844, -7.622], [-0.004, 7.84, -6.234], [-3.928, 3.919, -6.242], [-3.914, 7.848, -6.242], [-0.011, -0.013, -6.24], [-0.002, 3.924, -6.247], [-3.921, 1.96, -4.852], [-3.921, 5.881, -4.852], [-3.921, 9.802, -4.852], [0.0, 1.96, -4.852], [0.0, 5.881, -4.852], [1.96, 5.881, -3.465], [-1.96, 1.96, -3.465], [-1.96, 5.881, -3.465], [-1.96, 9.802, -3.465], [-5.881, 5.881, -3.465], [1.96, 7.841, -2.079], [-1.96, 3.921, -2.079], [-1.96, 7.841, -2.079], [-5.881, 3.921, -2.079], [1.96, 3.921, -2.079], [-3.921, 7.841, -0.693], [0.0, 0.0, -0.693], [0.0, 3.921, -0.693], [0.0, 7.841, -0.693], [-3.921, 3.921, -0.693], [-3.921, 9.802, 0.693], [0.0, 1.96, 0.693], [0.0, 5.881, 0.693], [-3.921, 1.96, 0.693], [-3.921, 5.881, 0.693], [-1.96, 5.881, 2.079], [-1.96, 9.802, 2.079], [-5.881, 5.881, 2.079], [1.96, 5.881, 2.079], [-1.96, 1.96, 2.079], [-1.96, 7.841, 3.465], [-5.881, 3.921, 3.465], [1.96, 3.921, 3.465], [1.96, 7.841, 3.465], [-1.96, 3.921, 3.465], [0.0, 3.921, 4.852], [0.0, 7.841, 4.852], [-3.921, 3.921, 4.852], [-3.921, 7.841, 4.852], [0.0, 0.0, 4.852], [-0.013, 5.873, 6.247], [-3.958, 1.962, 6.26], [-3.942, 5.898, 6.232], [-3.874, 9.807, 6.277], [0.078, 1.954, 6.182], [-1.888, 1.909, 7.479], [-1.943, 9.883, 7.762], [-5.883, 5.834, 7.664], [1.96, 5.838, 7.618], [-1.997, 5.8, 7.616], [2.046, 7.872, 8.895], [-5.593, 4.023, 9.26], [-1.856, 3.728, 8.952], [-2.003, 7.781, 9.006], [1.781, 3.902, 9.055], [-3.242, 5.08, 10.746], [0.045, 8.078, 10.268], [-3.479, 2.467, 10.783], [0.071, 0.292, 10.592], [-0.478, 4.386, 10.895], [-3.977, 7.802, 10.472], [1.907, 5.989, 10.864], [-3.248, 9.877, 11.482], [1.639, 2.383, 11.513], [-0.932, 6.612, 12.534], [1.019, 8.554, 12.702], [-1.642, 3.127, 13.033], [-3.939, 5.448, 13.236], [-5.033, 2.604, 13.008], [0.938, 4.621, 13.077], [3.396, 7.532, 13.315], [-4.006, 8.198, 13.288], [0.143, 1.74, 15.301], [-1.751, 7.696, 15.268], [-3.556, 3.678, 15.424], [2.393, 5.69, 15.488], [1.142, 8.637, 15.614], [-0.522, 4.798, 15.706], [-4.796, 6.442, 15.793], [-2.608, 10.618, 15.892], [0.303, 1.77, 18.209], [-3.666, 3.76, 18.271], [2.208, 5.684, 18.306], [-1.656, 7.642, 18.201], [-4.617, 6.673, 18.725], [-0.699, 4.705, 18.676], [-2.662, 10.579, 18.768], [1.265, 8.634, 18.654], [-5.597, 4.716, 20.883], [-1.673, 2.748, 20.823], [-3.636, 8.623, 20.866], [0.285, 6.662, 20.842], [1.259, 3.728, 20.866], [-2.651, 5.69, 20.834], [3.219, 7.654, 20.85], [-0.689, 9.6, 20.85], [0.279, 1.773, 23.013], [-3.633, 3.728, 22.982], [2.246, 5.684, 23.016], [-1.669, 7.644, 23.0], [-4.582, 6.673, 23.523], [-0.7, 4.72, 23.424], [-2.681, 10.58, 23.478], [1.267, 8.63, 23.412]]}}, {"contact_face": "(101)", "contact_strains_percent": [3.9, -1.2], "area_angstrom2": 76.9, "formula": "Ge44Sb12Sc31Si40", "electron_barrier_eV": 0.21, "hole_barrier_eV": 0.83, "interface_energy_J_per_m2": 0.13, "rough_electron_barriers_at_the_semiconductors_upper_and_lower_faces_from_the_field_in_its_middle_eV": [0.37, 0.04], "depth_of_the_deepest_atom_whose_bonding_differs_from_the_bulks_angstrom": 5.5, "k_mesh": [4, 4, 1], "largest_force_eV_per_angstrom": 0.114, "relaxation_settled": true, "thickest_mixed_layer_angstrom": 3.7, "contact_atoms": 43, "contact_atoms_over_3.6_angstrom_from_the_semiconductors": 19, "structure_from_the_learned_potential": {"lattice_angstrom": [[3.921, 7.841, 0.0], [-7.841, 3.921, 0.0], [-2.054, -3.032, 36.249]], "species": ["Sc", "Sc", "Sb", "Sb", "Sb", "Sb", "Sc", "Sc", "Ge", "Sc", "Sc", "Sc", "Ge", "Ge", "Ge", "Si", "Si", "Si", "Si", "Si", "Sc", "Ge", "Ge", "Ge", "Ge", "Ge", "Si", "Si", "Si", "Si", "Si", "Ge", "Ge", "Ge", "Ge", "Ge", "Si", "Si", "Si", "Si", "Si", "Ge", "Ge", "Ge", "Ge", "Ge", "Si", "Si", "Si", "Si", "Si", "Ge", "Ge", "Ge", "Ge", "Ge", "Si", "Si", "Si", "Si", "Si", "Ge", "Ge", "Ge", "Ge", "Ge", "Si", "Si", "Si", "Si", "Si", "Ge", "Ge", "Ge", "Ge", "Ge", "Si", "Si", "Si", "Si", "Si", "Ge", "Ge", "Ge", "Ge", "Ge", "Sc", "Si", "Si", "Si", "Sc", "Sc", "Si", "Sc", "Sc", "Ge", "Si", "Ge", "Ge", "Sc", "Sc", "Ge", "Ge", "Sc", "Sc", "Sb", "Sb", "Sb", "Sb", "Sc", "Sc", "Sc", "Sc", "Sc", "Sc", "Sc", "Sc", "Sb", "Sb", "Sb", "Sb", "Sc", "Sc", "Sc", "Sc", "Sc", "Sc"], "cartesian_positions_angstrom": [[-2.675, 2.763, -13.686], [-0.427, 7.068, -13.484], [2.102, 5.656, -13.342], [-1.675, 9.872, -13.156], [-3.21, 5.77, -12.876], [0.085, 1.79, -12.88], [2.076, 7.899, -11.192], [-5.678, 7.485, -11.258], [-3.718, 1.91, -11.214], [-1.792, 3.792, -10.891], [-5.752, 3.874, -10.786], [-1.965, 7.967, -10.72], [0.067, 5.825, -10.692], [-4.022, 9.786, -10.686], [-3.816, 5.772, -10.176], [1.941, 5.83, -9.126], [-6.658, 5.935, -9.13], [-1.136, 1.868, -9.048], [-1.71, 5.866, -8.98], [-2.592, 9.836, -8.756], [-3.86, 2.02, -8.5], [2.024, 7.783, -7.693], [-5.91, 7.795, -7.705], [-5.934, 4.069, -7.653], [-1.844, 3.88, -7.654], [-1.959, 7.81, -7.572], [0.054, 7.862, -6.261], [-3.907, 3.927, -6.305], [-3.963, 7.823, -6.27], [0.001, -0.009, -6.217], [0.049, 3.928, -6.22], [-3.921, 1.96, -4.852], [-3.921, 5.881, -4.852], [-3.921, 9.802, -4.852], [0.0, 1.96, -4.852], [0.0, 5.881, -4.852], [1.96, 5.881, -3.465], [-1.96, 1.96, -3.465], [-1.96, 5.881, -3.465], [-1.96, 9.802, -3.465], [-5.881, 5.881, -3.465], [1.96, 7.841, -2.079], [-1.96, 3.921, -2.079], [-1.96, 7.841, -2.079], [-5.881, 3.921, -2.079], [1.96, 3.921, -2.079], [-3.921, 7.841, -0.693], [0.0, 0.0, -0.693], [0.0, 3.921, -0.693], [0.0, 7.841, -0.693], [-3.921, 3.921, -0.693], [-3.921, 9.802, 0.693], [0.0, 1.96, 0.693], [0.0, 5.881, 0.693], [-3.921, 1.96, 0.693], [-3.921, 5.881, 0.693], [-1.96, 5.881, 2.079], [-1.96, 9.802, 2.079], [-5.881, 5.881, 2.079], [1.96, 5.881, 2.079], [-1.96, 1.96, 2.079], [-1.96, 7.841, 3.465], [-5.881, 3.921, 3.465], [1.96, 3.921, 3.465], [1.96, 7.841, 3.465], [-1.96, 3.921, 3.465], [0.0, 3.921, 4.852], [0.0, 7.841, 4.852], [-3.921, 3.921, 4.852], [-3.921, 7.841, 4.852], [0.0, 0.0, 4.852], [0.012, 5.869, 6.248], [-3.886, 1.947, 6.209], [-3.961, 5.891, 6.242], [-3.922, 9.796, 6.241], [0.028, 1.974, 6.273], [-1.918, 9.834, 7.587], [-1.992, 5.882, 7.579], [-1.963, 1.852, 7.62], [-5.865, 5.934, 7.734], [1.964, 5.862, 7.675], [-2.038, 7.858, 8.945], [-2.105, 3.852, 8.916], [-5.884, 3.93, 9.037], [2.221, 7.774, 9.11], [1.979, 3.957, 9.243], [-3.618, 9.866, 10.17], [0.059, 7.62, 10.221], [-0.237, 3.614, 10.414], [-3.975, 3.923, 10.574], [-1.978, 5.911, 10.864], [-6.492, 5.412, 11.265], [-4.321, 7.403, 11.406], [-2.075, 1.667, 11.381], [1.415, 5.456, 11.71], [-0.943, 9.654, 11.47], [3.394, 7.492, 12.457], [-1.06, 4.08, 12.727], [-0.403, 7.442, 12.74], [-3.938, 5.187, 13.163], [-2.932, 8.908, 13.25], [-5.38, 7.647, 13.68], [-6.246, 3.774, 13.579], [0.232, 2.226, 14.324], [1.681, 6.616, 14.507], [-1.577, 8.247, 15.874], [-3.484, 4.353, 15.922], [-1.068, 0.622, 16.344], [0.839, 4.498, 16.315], [-6.249, 3.259, 16.281], [-4.335, 7.214, 16.346], [-3.346, 1.785, 17.515], [-1.375, 5.715, 17.498], [2.386, 6.214, 18.194], [0.433, 2.342, 18.195], [-2.452, 8.71, 18.632], [-4.421, 4.749, 18.606], [0.086, 7.426, 19.626], [-1.872, 3.484, 19.661], [-7.036, 3.614, 19.564], [-5.062, 7.535, 19.564], [-4.448, 2.353, 20.602], [-2.537, 6.243, 20.499], [-1.522, 0.818, 21.192], [0.503, 4.855, 21.148], [-3.701, 9.439, 21.676], [-5.657, 5.224, 21.625]]}, "structure_relaxed_in_r2scan": {"lattice_angstrom": [[3.921, 7.841, 0.0], [-7.841, 3.921, 0.0], [-2.011, -2.963, 36.185]], "species": ["Sc", "Sc", "Sb", "Sb", "Sb", "Sb", "Sc", "Sc", "Ge", "Sc", "Sc", "Sc", "Ge", "Ge", "Ge", "Si", "Si", "Si", "Si", "Si", "Sc", "Ge", "Ge", "Ge", "Ge", "Ge", "Si", "Si", "Si", "Si", "Si", "Ge", "Ge", "Ge", "Ge", "Ge", "Si", "Si", "Si", "Si", "Si", "Ge", "Ge", "Ge", "Ge", "Ge", "Si", "Si", "Si", "Si", "Si", "Ge", "Ge", "Ge", "Ge", "Ge", "Si", "Si", "Si", "Si", "Si", "Ge", "Ge", "Ge", "Ge", "Ge", "Si", "Si", "Si", "Si", "Si", "Ge", "Ge", "Ge", "Ge", "Ge", "Si", "Si", "Si", "Si", "Si", "Ge", "Ge", "Ge", "Ge", "Ge", "Sc", "Si", "Si", "Si", "Sc", "Sc", "Si", "Sc", "Sc", "Ge", "Si", "Ge", "Ge", "Sc", "Sc", "Ge", "Ge", "Sc", "Sc", "Sb", "Sb", "Sb", "Sb", "Sc", "Sc", "Sc", "Sc", "Sc", "Sc", "Sc", "Sc", "Sb", "Sb", "Sb", "Sb", "Sc", "Sc", "Sc", "Sc", "Sc", "Sc"], "cartesian_positions_angstrom": [[-2.692, 2.74, -13.555], [-0.48, 6.999, -13.42], [2.067, 5.674, -13.24], [-1.691, 9.847, -13.066], [-3.216, 5.71, -12.776], [0.06, 1.759, -12.775], [2.04, 7.952, -11.115], [-5.698, 7.468, -11.22], [-3.759, 1.963, -11.045], [-1.804, 3.814, -10.74], [-5.765, 3.88, -10.71], [-1.977, 7.988, -10.661], [0.065, 5.832, -10.686], [-4.04, 9.806, -10.641], [-3.835, 5.823, -10.1], [1.914, 5.848, -9.089], [-6.779, 6.004, -9.167], [-1.221, 1.874, -8.93], [-1.691, 5.853, -8.915], [-2.675, 9.864, -8.651], [-3.939, 2.019, -8.348], [2.01, 7.771, -7.65], [-5.914, 7.779, -7.723], [-5.915, 4.152, -7.714], [-1.849, 3.884, -7.595], [-1.975, 7.812, -7.577], [0.029, 7.846, -6.228], [-3.929, 3.937, -6.256], [-3.967, 7.822, -6.265], [0.034, -0.007, -6.238], [0.069, 3.927, -6.208], [-3.921, 1.96, -4.852], [-3.921, 5.881, -4.852], [-3.921, 9.802, -4.852], [0.0, 1.96, -4.852], [0.0, 5.881, -4.852], [1.96, 5.881, -3.465], [-1.96, 1.96, -3.465], [-1.96, 5.881, -3.465], [-1.96, 9.802, -3.465], [-5.881, 5.881, -3.465], [1.96, 7.841, -2.079], [-1.96, 3.921, -2.079], [-1.96, 7.841, -2.079], [-5.881, 3.921, -2.079], [1.96, 3.921, -2.079], [-3.921, 7.841, -0.693], [0.0, 0.0, -0.693], [0.0, 3.921, -0.693], [0.0, 7.841, -0.693], [-3.921, 3.921, -0.693], [-3.921, 9.802, 0.693], [0.0, 1.96, 0.693], [0.0, 5.881, 0.693], [-3.921, 1.96, 0.693], [-3.921, 5.881, 0.693], [-1.96, 5.881, 2.079], [-1.96, 9.802, 2.079], [-5.881, 5.881, 2.079], [1.96, 5.881, 2.079], [-1.96, 1.96, 2.079], [-1.96, 7.841, 3.465], [-5.881, 3.921, 3.465], [1.96, 3.921, 3.465], [1.96, 7.841, 3.465], [-1.96, 3.921, 3.465], [0.0, 3.921, 4.852], [0.0, 7.841, 4.852], [-3.921, 3.921, 4.852], [-3.921, 7.841, 4.852], [0.0, 0.0, 4.852], [-0.01, 5.872, 6.217], [-3.891, 1.947, 6.189], [-3.983, 5.889, 6.252], [-3.944, 9.794, 6.227], [0.032, 1.976, 6.28], [-1.922, 9.777, 7.541], [-1.997, 5.854, 7.559], [-1.974, 1.839, 7.593], [-5.879, 5.932, 7.771], [1.927, 5.854, 7.627], [-2.058, 7.817, 8.912], [-2.119, 3.82, 8.916], [-5.88, 3.847, 8.984], [2.194, 7.761, 9.074], [1.946, 4.016, 9.289], [-3.665, 9.742, 10.134], [0.039, 7.554, 10.183], [-0.289, 3.491, 10.447], [-3.964, 3.875, 10.545], [-2.031, 5.92, 10.894], [-6.516, 5.256, 11.166], [-4.306, 7.298, 11.629], [-2.051, 1.528, 11.395], [1.441, 5.301, 11.775], [-0.927, 9.592, 11.415], [3.415, 7.345, 12.38], [-1.127, 4.023, 12.696], [-0.384, 7.409, 12.709], [-3.972, 5.031, 13.176], [-2.867, 8.976, 13.254], [-5.24, 7.761, 13.869], [-6.369, 3.902, 13.663], [0.314, 2.462, 14.449], [1.741, 6.619, 14.541], [-1.567, 8.317, 15.897], [-3.476, 4.381, 15.97], [-1.05, 0.696, 16.342], [0.865, 4.586, 16.412], [-6.26, 3.349, 16.375], [-4.333, 7.241, 16.427], [-3.339, 1.839, 17.513], [-1.39, 5.784, 17.519], [2.41, 6.295, 18.222], [0.45, 2.381, 18.229], [-2.45, 8.756, 18.654], [-4.412, 4.803, 18.651], [0.1, 7.476, 19.652], [-1.85, 3.521, 19.689], [-7.015, 3.662, 19.611], [-5.045, 7.583, 19.601], [-4.442, 2.392, 20.63], [-2.517, 6.288, 20.519], [-1.517, 0.836, 21.273], [0.542, 4.938, 21.207], [-3.687, 9.473, 21.718], [-5.64, 5.265, 21.697]]}}], "notes_on_the_results": {"notes": ["the chemical potentials given are in the middle of the range that the two crystals allow; the search could add or remove atoms at those, as if from a reservoir, and the interface energy includes what that gained; had the two crystals been their only source, with pure elements left over, the same cells would give about 0.7 J/m², or less if those elements reacted in turn", "at electron barriers under 0.13 eV the Fermi level is inside r²SCAN's own conduction band, whose electrons may hold the barrier up", "in all of its cells the two crystals have mixed, so the interface isn't abrupt: the barrier there is that of the mixed layer found, and not of the contact's own crystal and face, and the interface energy includes the heat of that reaction, as far as this thin cell and short search let it go"]}, "run_times": ["structure search with the learned potential PET-MAD, 2 runs (127 to 152 atoms): 442 to 685 s each on 16 vCPUs (AMD EPYC, Intel Xeon).", "r²SCAN relaxation in our DFT code, 2 runs (127 to 152 atoms): 209 to 217 s each on 16 vCPUs (Intel Xeon).", "r²SCAN single point in our DFT code (152 atoms): 402 s on 60 vCPUs (AMD EPYC).", "r²SCAN single point in our DFT code (127 atoms): 217 s on 16 vCPUs (Intel Xeon)."]}